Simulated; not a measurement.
{"material": "amorphous Si₀.₆Mg₀.₄O₀.₉₇N₀.₄₂ on GaN", "family": "amorphous insulators on GaN and silicon carbide", "design": {"channel": "GaN", "host": "Si", "guest": "Mg", "share": 0.4, "nitrogen": 0.3}, "what": "one periodic stack of amorphous Si₀.₆Mg₀.₄O₀.₉₇N₀.₄₂ and GaN(0001), with two interfaces", "formula": "Ga120Mg23H18N146O61Si34", "method": "Quenched from the melt with the learned potential PET-MAD, and partly relaxed in r²SCAN with the channel's inner planes held. The barriers use this stack's line-up, HSE06 edges for the channel, and dielectric-dependent PBE0 edges for the vibrating glass. The channel is two mirrored halves, whose backs are capped with hydrogen and face each other across a gap.", "check_against_measurements": {"summary": "Barriers for holes were compared with 18 photoemission values from three groups, mostly of simple oxides on GaN. A change of insulator within one group's values was 0.63 eV off, against 1.03 eV for predicting no change, but among the metal oxides alone it was hardly better than predicting no change. Barriers for electrons failed the same check (1.6 eV off, no better than no change), and oxynitrides, the interface's own dipole and the other properties are unchecked.", "properties": {"barrier for holes": {"bar": "missed, with an error in a change of 0.63 eV, where 0.5 was allowed and predicting no change gives 1.03", "least_change_taken_as_resolved": "0.65 eV"}}, "failed": {"barrier for electrons": "an error in a change of 1.63 eV, against a bar of 0.50 and 1.60 for predicting no change"}}, "known_limit": "Against 12 measured cases on GaN and SiC, ten of this method's conduction edges were within about 0.8 eV, as often high as low. MgO's was about 3 eV too low, and that of an oxide of Al and Ti 1.5 eV too high. So a change in the barrier for electrons between insulators was no better than predicting none.", "caveats": ["By our own rule, a cell is partly crystallised if its cations' strongest Bragg peak is over half a perfect crystal's. Glassy ones have 0.15 to 0.4 of it, and some lie between.", "The hybrid's gaps of these glasses can miss those of real films by about 2 eV either way. Silica's is 9.9 eV against a measured 8.9 (Afanas'ev and Stesmans, 2000), and MgO's barriers on GaN are 2.3 eV for holes and 0.1 for electrons, against a measured 1.2 and 2.8 (Supardan and colleagues, 2019)."], "against_photoemission": "This very pair wasn't compared. In the check's SiO₂ on GaN, the barrier for holes is within 0.1 eV of the median of 2 series of measurements (whose values span 1.2 eV). Nitrogen moves the valence edge, and this design may miss by another amount.", "quench_ps": 13.8, "partly_crystallised": false, "strongest_bragg_peak_of_the_cations": 0.199, "barriers_ev": {"electrons": 3.36, "holes": -0.314}, "r2scan_gap_at_one_k_point_ev": 0.31, "largest_force_left_ev_angstrom": 0.04, "structure_from_learned_potential": {"lattice_angstrom": [[9.567, 5.524, 0.0], [-9.567, 5.524, 0.0], [0.0, 0.0, 48.0]], "sites_fractional": [["Ga", 0.0038, 0.5075, 0.585], ["Ga", 0.1708, 0.8357, 0.5839], ["Ga", 0.9983, 0.0051, 0.587], ["Ga", 0.1689, 0.3315, 0.5832], ["Ga", 0.3378, 0.6723, 0.5831], ["Ga", 0.3294, 0.1646, 0.5827], ["Ga", 0.4996, 0.5005, 0.5833], ["Ga", 0.6656, 0.8416, 0.5831], ["Ga", 0.5012, 0.0043, 0.5846], ["Ga", 0.6636, 0.3358, 0.5854], ["Ga", 0.8344, 0.6681, 0.5779], ["Ga", 0.8378, 0.1729, 0.5868], ["N", 0.169, 0.6684, 0.5707], ["N", 0.3344, 0.0027, 0.5701], ["N", 0.1641, 0.1637, 0.5701], ["N", 0.3346, 0.5025, 0.5711], ["N", 0.5007, 0.8384, 0.5696], ["N", 0.4975, 0.3324, 0.5712], ["N", 0.6674, 0.671, 0.5717], ["N", 0.8346, 0.005, 0.5715], ["N", 0.6691, 0.1723, 0.5723], ["N", 0.8327, 0.4999, 0.5711], ["N", 0.0009, 0.8372, 0.572], ["N", 0.0054, 0.341, 0.5719], ["Ga", 0.1669, 0.6665, 0.5301], ["Ga", 0.3342, 0.0004, 0.5299], ["Ga", 0.166, 0.1659, 0.5299], ["Ga", 0.3328, 0.5001, 0.5302], ["Ga", 0.4999, 0.8344, 0.5296], ["Ga", 0.4998, 0.3325, 0.5302], ["Ga", 0.6654, 0.6676, 0.5296], ["Ga", 0.8344, 0.0017, 0.5308], ["Ga", 0.6673, 0.167, 0.5311], ["Ga", 0.8333, 0.498, 0.5296], ["Ga", 0.0022, 0.8363, 0.5301], ["Ga", 0.0003, 0.3339, 0.5309], ["N", 0.0, 0.5, 0.5171], ["N", 0.1667, 0.8333, 0.5171], ["N", 0.0, 0.0, 0.5171], ["N", 0.1667, 0.3333, 0.5171], ["N", 0.3333, 0.6667, 0.5171], ["N", 0.3333, 0.1667, 0.5171], ["N", 0.5, 0.5, 0.5171], ["N", 0.6667, 0.8333, 0.5171], ["N", 0.5, 0.0, 0.5171], ["N", 0.6667, 0.3333, 0.5171], ["N", 0.8333, 0.6667, 0.5171], ["N", 0.8333, 0.1667, 0.5171], ["Ga", 0.0, 0.5, 0.4763], ["Ga", 0.1667, 0.8333, 0.4763], ["Ga", 0.0, 0.0, 0.4763], ["Ga", 0.1667, 0.3333, 0.4763], ["Ga", 0.3333, 0.6667, 0.4763], ["Ga", 0.3333, 0.1667, 0.4763], ["Ga", 0.5, 0.5, 0.4763], ["Ga", 0.6667, 0.8333, 0.4763], ["Ga", 0.5, 0.0, 0.4763], ["Ga", 0.6667, 0.3333, 0.4763], ["Ga", 0.8333, 0.6667, 0.4763], ["Ga", 0.8333, 0.1667, 0.4763], ["N", 0.1667, 0.6667, 0.463], ["N", 0.3333, 1.0, 0.463], ["N", 0.1667, 0.1667, 0.463], ["N", 0.3333, 0.5, 0.463], ["N", 0.5, 0.8333, 0.463], ["N", 0.5, 0.3333, 0.463], ["N", 0.6667, 0.6667, 0.463], ["N", 0.8333, 1.0, 0.463], ["N", 0.6667, 0.1667, 0.463], ["N", 0.8333, 0.5, 0.463], ["N", 0.0, 0.8333, 0.463], ["N", 1.0, 0.3333, 0.463], ["Ga", 0.1667, 0.6667, 0.4222], ["Ga", 0.3333, 1.0, 0.4222], ["Ga", 0.1667, 0.1667, 0.4222], ["Ga", 0.3333, 0.5, 0.4222], ["Ga", 0.5, 0.8333, 0.4222], ["Ga", 0.5, 0.3333, 0.4222], ["Ga", 0.6667, 0.6667, 0.4222], ["Ga", 0.8333, 1.0, 0.4222], ["Ga", 0.6667, 0.1667, 0.4222], ["Ga", 0.8333, 0.5, 0.4222], ["Ga", 0.0, 0.8333, 0.4222], ["Ga", 1.0, 0.3333, 0.4222], ["N", 0.0, 0.5, 0.4089], ["N", 0.1667, 0.8333, 0.4089], ["N", 0.0, 0.0, 0.4089], ["N", 0.1667, 0.3333, 0.4089], ["N", 0.3333, 0.6667, 0.4089], ["N", 0.3333, 0.1667, 0.4089], ["N", 0.5, 0.5, 0.4089], ["N", 0.6667, 0.8333, 0.4089], ["N", 0.5, 0.0, 0.4089], ["N", 0.6667, 0.3333, 0.4089], ["N", 0.8333, 0.6667, 0.4089], ["N", 0.8333, 0.1667, 0.4089], ["Ga", 0.0, 0.5, 0.3681], ["Ga", 0.1667, 0.8333, 0.3681], ["Ga", 0.0, 0.0, 0.3681], ["Ga", 0.1667, 0.3333, 0.3681], ["Ga", 0.3333, 0.6667, 0.3681], ["Ga", 0.3333, 0.1667, 0.3681], ["Ga", 0.5, 0.5, 0.3681], ["Ga", 0.6667, 0.8333, 0.3681], ["Ga", 0.5, 0.0, 0.3681], ["Ga", 0.6667, 0.3333, 0.3681], ["Ga", 0.8333, 0.6667, 0.3681], ["Ga", 0.8333, 0.1667, 0.3681], ["N", 0.1667, 0.6667, 0.3548], ["N", 0.3333, 1.0, 0.3548], ["N", 0.1667, 0.1667, 0.3548], ["N", 0.3333, 0.5, 0.3548], ["N", 0.5, 0.8333, 0.3548], ["N", 0.5, 0.3333, 0.3548], ["N", 0.6667, 0.6667, 0.3548], ["N", 0.8333, 1.0, 0.3548], ["N", 0.6667, 0.1667, 0.3548], ["N", 0.8333, 0.5, 0.3548], ["N", 0.0, 0.8333, 0.3548], ["N", 1.0, 0.3333, 0.3548], ["H", 0.3333, 1.0, 0.3335], ["H", 0.1667, 0.1667, 0.3335], ["H", 0.3333, 0.5, 0.3335], ["H", 0.5, 0.8333, 0.3335], ["H", 0.6667, 0.6667, 0.3335], ["H", 0.6667, 0.1667, 0.3335], ["H", 0.8333, 0.5, 0.3335], ["H", 0.0, 0.8333, 0.3335], ["H", 1.0, 0.3333, 0.3335], ["Ga", 0.0033, 0.4966, 0.0026], ["Ga", 0.1683, 0.8267, 0.0007], ["Ga", 0.0043, 0.0032, 0.0014], ["Ga", 0.1714, 0.3355, 0.0014], ["Ga", 0.3372, 0.6649, 0.0024], ["Ga", 0.3325, 0.1666, 0.0011], ["Ga", 0.5081, 0.5088, 0.0003], ["Ga", 0.6801, 0.8366, 0.001], ["Ga", 0.5063, 0.0057, 0.0002], ["Ga", 0.6769, 0.3353, 0.001], ["Ga", 0.8386, 0.668, 0.9964], ["Ga", 0.833, 0.1638, 0.9968], ["N", 0.1709, 0.6661, 0.0151], ["N", 0.3335, 0.9986, 0.0122], ["N", 0.1708, 0.1684, 0.0145], ["N", 0.338, 0.4998, 0.0146], ["N", 0.5071, 0.8362, 0.0113], ["N", 0.5033, 0.3332, 0.0114], ["N", 0.6764, 0.6688, 0.0142], ["N", 0.8395, 0.0044, 0.0138], ["N", 0.6709, 0.1675, 0.0143], ["N", 0.8378, 0.5039, 0.014], ["N", 0.0042, 0.8341, 0.0116], ["N", 0.0003, 0.3271, 0.0131], ["Ga", 0.1668, 0.6665, 0.0552], ["Ga", 0.3333, 0.9997, 0.0541], ["Ga", 0.167, 0.1669, 0.0549], ["Ga", 0.3339, 0.4995, 0.0549], ["Ga", 0.5016, 0.8341, 0.0538], ["Ga", 0.5009, 0.3337, 0.0537], ["Ga", 0.6687, 0.6668, 0.0543], ["Ga", 0.8341, 0.0015, 0.0542], ["Ga", 0.6682, 0.1672, 0.0543], ["Ga", 0.8336, 0.5014, 0.0543], ["Ga", 0.9993, 0.8323, 0.0535], ["Ga", 0.9991, 0.3313, 0.054], ["N", 0.0, 0.5, 0.0674], ["N", 0.1667, 0.8333, 0.0674], ["N", 0.0, 0.0, 0.0674], ["N", 0.1667, 0.3333, 0.0674], ["N", 0.3333, 0.6667, 0.0674], ["N", 0.3333, 0.1667, 0.0674], ["N", 0.5, 0.5, 0.0674], ["N", 0.6667, 0.8333, 0.0674], ["N", 0.5, 0.0, 0.0674], ["N", 0.6667, 0.3333, 0.0674], ["N", 0.8333, 0.6667, 0.0674], ["N", 0.8333, 0.1667, 0.0674], ["Ga", 0.0, 0.5, 0.1082], ["Ga", 0.1667, 0.8333, 0.1082], ["Ga", 0.0, 0.0, 0.1082], ["Ga", 0.1667, 0.3333, 0.1082], ["Ga", 0.3333, 0.6667, 0.1082], ["Ga", 0.3333, 0.1667, 0.1082], ["Ga", 0.5, 0.5, 0.1082], ["Ga", 0.6667, 0.8333, 0.1082], ["Ga", 0.5, 0.0, 0.1082], ["Ga", 0.6667, 0.3333, 0.1082], ["Ga", 0.8333, 0.6667, 0.1082], ["Ga", 0.8333, 0.1667, 0.1082], ["N", 0.1667, 0.6667, 0.1216], ["N", 0.3333, 1.0, 0.1216], ["N", 0.1667, 0.1667, 0.1216], ["N", 0.3333, 0.5, 0.1216], ["N", 0.5, 0.8333, 0.1216], ["N", 0.5, 0.3333, 0.1216], ["N", 0.6667, 0.6667, 0.1216], ["N", 0.8333, 1.0, 0.1216], ["N", 0.6667, 0.1667, 0.1216], ["N", 0.8333, 0.5, 0.1216], ["N", 0.0, 0.8333, 0.1216], ["N", 1.0, 0.3333, 0.1216], ["Ga", 0.1667, 0.6667, 0.1623], ["Ga", 0.3333, 1.0, 0.1623], ["Ga", 0.1667, 0.1667, 0.1623], ["Ga", 0.3333, 0.5, 0.1623], ["Ga", 0.5, 0.8333, 0.1623], ["Ga", 0.5, 0.3333, 0.1623], ["Ga", 0.6667, 0.6667, 0.1623], ["Ga", 0.8333, 1.0, 0.1623], ["Ga", 0.6667, 0.1667, 0.1623], ["Ga", 0.8333, 0.5, 0.1623], ["Ga", 0.0, 0.8333, 0.1623], ["Ga", 1.0, 0.3333, 0.1623], ["N", 0.0, 0.5, 0.1757], ["N", 0.1667, 0.8333, 0.1757], ["N", 0.0, 0.0, 0.1757], ["N", 0.1667, 0.3333, 0.1757], ["N", 0.3333, 0.6667, 0.1757], ["N", 0.3333, 0.1667, 0.1757], ["N", 0.5, 0.5, 0.1757], ["N", 0.6667, 0.8333, 0.1757], ["N", 0.5, 0.0, 0.1757], ["N", 0.6667, 0.3333, 0.1757], ["N", 0.8333, 0.6667, 0.1757], ["N", 0.8333, 0.1667, 0.1757], ["Ga", 0.0, 0.5, 0.2164], ["Ga", 0.1667, 0.8333, 0.2164], ["Ga", 0.0, 0.0, 0.2164], ["Ga", 0.1667, 0.3333, 0.2164], ["Ga", 0.3333, 0.6667, 0.2164], ["Ga", 0.3333, 0.1667, 0.2164], ["Ga", 0.5, 0.5, 0.2164], ["Ga", 0.6667, 0.8333, 0.2164], ["Ga", 0.5, 0.0, 0.2164], ["Ga", 0.6667, 0.3333, 0.2164], ["Ga", 0.8333, 0.6667, 0.2164], ["Ga", 0.8333, 0.1667, 0.2164], ["N", 0.1667, 0.6667, 0.2298], ["N", 0.3333, 1.0, 0.2298], ["N", 0.1667, 0.1667, 0.2298], ["N", 0.3333, 0.5, 0.2298], ["N", 0.5, 0.8333, 0.2298], ["N", 0.5, 0.3333, 0.2298], ["N", 0.6667, 0.6667, 0.2298], ["N", 0.8333, 1.0, 0.2298], ["N", 0.6667, 0.1667, 0.2298], ["N", 0.8333, 0.5, 0.2298], ["N", 0.0, 0.8333, 0.2298], ["N", 1.0, 0.3333, 0.2298], ["H", 0.3333, 1.0, 0.251], ["H", 0.1667, 0.1667, 0.251], ["H", 0.3333, 0.5, 0.251], ["H", 0.5, 0.8333, 0.251], ["H", 0.6667, 0.6667, 0.251], ["H", 0.6667, 0.1667, 0.251], ["H", 0.8333, 0.5, 0.251], ["H", 0.0, 0.8333, 0.251], ["H", 1.0, 0.3333, 0.251], ["Mg", 0.523, 0.3537, 0.949], ["O", 0.8007, 0.929, 0.7307], ["N", 0.989, 0.8264, 0.9033], ["O", 0.5305, 0.7602, 0.9346], ["O", 0.3773, 0.6819, 0.6214], ["Si", 0.8862, 0.6931, 0.923], ["N", 0.7602, 0.3422, 0.726], ["O", 0.2975, 0.1212, 0.6235], ["N", 0.6708, 0.5674, 0.87], ["O", 0.7918, 0.9381, 0.6768], ["Si", 0.8135, 0.0015, 0.8553], ["Mg", 0.7052, 0.383, 0.888], ["Mg", 0.6743, 0.0398, 0.6832], ["O", 0.8059, 0.3851, 0.7803], ["O", 0.3934, 0.9104, 0.8361], ["N", 0.0032, 0.0271, 0.6263], ["O", 0.3137, 0.7196, 0.7105], ["O", 0.1328, 0.2856, 0.8655], ["Si", 0.0349, 0.2225, 0.8933], ["N", 0.6368, 0.8861, 0.8469], ["Si", 0.6602, 0.2771, 0.8381], ["N", 0.4382, 0.7001, 0.8048], ["O", 0.5538, 0.3873, 0.9106], ["O", 0.8704, 0.149, 0.8396], ["Si", 0.4978, 0.8395, 0.6348], ["O", 0.6663, 0.3689, 0.6241], ["O", 0.0538, 0.4148, 0.822], ["Si", 0.6665, 0.1684, 0.9488], ["O", 0.1575, 0.2003, 0.6679], ["O", 0.423, 0.3665, 0.7248], ["Mg", 0.3189, 0.782, 0.8044], ["Si", 0.4412, 0.7045, 0.6916], ["O", 0.851, 0.646, 0.8306], ["Si", 0.8423, 0.6392, 0.6734], ["Si", 0.6222, 0.1694, 0.734], ["N", 0.7032, 0.3375, 0.9603], ["Si", 0.1893, 0.5826, 0.6921], ["N", 0.6147, 0.6304, 0.8151], ["O", 0.8067, 0.3858, 0.8528], ["Si", 0.4328, 0.5384, 0.8058], ["N", 0.8877, 0.5213, 0.9138], ["Mg", 0.872, 0.7517, 0.8675], ["O", 0.0247, 0.0443, 0.9631], ["N", 0.6331, 0.1646, 0.8123], ["O", 0.1796, 0.6223, 0.9185], ["Si", 0.3188, 0.3441, 0.7516], ["Mg", 0.8492, 0.003, 0.9406], ["Si", 0.988, 0.2508, 0.8171], ["Mg", 0.8161, 0.854, 0.6429], ["N", 0.1167, 0.7154, 0.8039], ["O", 0.3464, 0.0417, 0.9055], ["O", 0.744, 0.6217, 0.6445], ["Mg", 0.3403, 0.4989, 0.9431], ["O", 0.2877, 0.1969, 0.7666], ["Mg", 0.3512, 0.9199, 0.7039], ["O", 0.609, 0.3861, 0.8247], ["O", 0.1862, 0.3312, 0.7357], ["Si", 0.129, 0.8563, 0.7915], ["N", 0.5013, 0.8383, 0.6693], ["O", 0.8769, 0.0728, 0.8882], ["Si", 0.6772, 0.5474, 0.8352], ["N", 0.1899, 0.8348, 0.6225], ["Mg", 0.4103, 0.7137, 0.9032], ["N", 0.123, 0.1682, 0.9144], ["Si", 0.2223, 0.2583, 0.839], ["Si", 0.5001, 0.0858, 0.8919], ["N", 0.7963, 0.7043, 0.6989], ["Si", 0.343, 0.0917, 0.759], ["Si", 0.756, 0.8302, 0.7046], ["O", 0.8919, 0.2026, 0.7882], ["O", 0.7392, 0.89, 0.7953], ["O", 0.5006, 0.4893, 0.6217], ["O", 0.5737, 0.7126, 0.7083], ["Mg", 0.2206, 0.5115, 0.8491], ["O", 0.516, 0.1917, 0.7553], ["Si", 0.6184, 0.6927, 0.9465], ["Mg", 0.939, 0.156, 0.6568], ["O", 0.695, 0.1158, 0.7578], ["O", 0.0419, 0.4839, 0.7075], ["N", 0.8449, 0.2477, 0.6778], ["Si", 0.3266, 0.9826, 0.6363], ["Si", 0.1641, 0.6416, 0.9524], ["O", 0.5067, 0.0588, 0.9623], ["Mg", 0.3214, 0.9926, 0.9445], ["O", 0.6291, 0.1695, 0.9154], ["N", 0.7874, 0.1286, 0.9584], ["Si", 0.7464, 0.2133, 0.787], ["N", 0.3379, 0.425, 0.8312], ["Mg", 0.1657, 0.0269, 0.8899], ["O", 0.0171, 0.8989, 0.785], ["Mg", 0.3425, 0.4976, 0.6405], ["Si", 0.6018, 0.4568, 0.6424], ["Si", 0.6085, 0.7874, 0.8152], ["O", 0.0116, 0.353, 0.9039], ["O", 0.298, 0.9906, 0.7886], ["O", 0.3054, 0.1634, 0.9584], ["N", 0.8578, 0.6393, 0.9575], ["Si", 0.0835, 0.6939, 0.6416], ["O", 0.9924, 0.5474, 0.6231], ["Si", 0.8745, 0.3807, 0.6982], ["Mg", 0.9756, 0.5453, 0.8305], ["O", 0.7114, 0.5441, 0.7503], ["Mg", 0.267, 0.3418, 0.6986], ["O", 0.4254, 0.5334, 0.9041], ["O", 0.199, 0.803, 0.961], ["O", 0.3985, 0.468, 0.7746], ["O", 0.7431, 0.8235, 0.9644], ["Mg", 0.6023, 0.5251, 0.7135], ["N", 0.5337, 0.3951, 0.6731], ["O", 0.6495, 0.8552, 0.6219], ["O", 0.8607, 0.2113, 0.6233], ["N", 0.5445, 0.189, 0.8643], ["O", 0.2112, 0.3122, 0.6204], ["O", 0.2514, 0.1333, 0.8492], ["O", 0.1613, 0.6573, 0.6657], ["Mg", 0.8565, 0.8085, 0.8082], ["O", 0.1966, 0.3259, 0.9623], ["O", 0.3302, 0.0129, 0.6689], ["N", 0.5495, 0.0836, 0.7057], ["Si", 0.8595, 0.4871, 0.95], ["N", 0.5204, 0.5315, 0.9616], ["O", 0.2799, 0.9859, 0.7337], ["O", 0.4936, 0.9322, 0.8878], ["N", 0.4743, 0.9787, 0.6237], ["Mg", 0.8281, 0.3497, 0.6423], ["Mg", 0.8216, 0.0184, 0.7647], ["O", 0.7008, 0.6645, 0.9191], ["O", 0.3716, 0.6948, 0.8643], ["O", 0.1, 0.1974, 0.8145], ["Mg", 0.3956, 0.0864, 0.8307], ["Si", 0.0328, 0.5122, 0.8988], ["O", 0.0783, 0.5647, 0.868], ["Si", 0.1613, 0.176, 0.9481], ["O", 0.9903, 0.747, 0.6585], ["O", 0.8867, 0.9103, 0.8471], ["Si", 0.1652, 0.1567, 0.6361], ["Si", 0.4732, 0.8576, 0.8563], ["O", 0.8479, 0.4925, 0.6772], ["N", 0.3104, 0.5356, 0.6811], ["Si", 0.5672, 0.5289, 0.8975], ["Mg", 0.4696, 0.201, 0.6868], ["O", 0.2908, 0.6229, 0.9648], ["Si", 0.7608, 0.4377, 0.7533], ["N", 0.0108, 0.5062, 0.9633]]}, "structure_after_r2scan": {"lattice_angstrom": [[9.567, 5.524, 0.0], [-9.567, 5.524, 0.0], [0.0, 0.0, 48.0]], "sites_fractional": [["Ga", 0.0006, 0.5044, 0.5853], ["Ga", 0.1676, 0.8326, 0.5842], ["Ga", 0.9946, 0.0022, 0.5875], ["Ga", 0.1657, 0.3287, 0.5838], ["Ga", 0.3345, 0.6682, 0.5837], ["Ga", 0.3262, 0.1621, 0.5832], ["Ga", 0.4959, 0.4968, 0.5838], ["Ga", 0.6621, 0.8385, 0.5839], ["Ga", 0.4974, 0.0005, 0.5849], ["Ga", 0.6597, 0.3316, 0.5856], ["Ga", 0.8312, 0.6648, 0.5793], ["Ga", 0.8338, 0.1698, 0.5868], ["N", 0.1665, 0.6656, 0.5707], ["N", 0.3312, 0.0003, 0.5702], ["N", 0.1614, 0.1616, 0.5702], ["N", 0.3316, 0.4991, 0.571], ["N", 0.4976, 0.8349, 0.5698], ["N", 0.4946, 0.3296, 0.5711], ["N", 0.6643, 0.6679, 0.5719], ["N", 0.831, 0.0019, 0.5715], ["N", 0.6652, 0.1688, 0.5721], ["N", 0.8293, 0.4969, 0.5712], ["N", 0.9976, 0.8341, 0.572], ["N", 0.0027, 0.3385, 0.572], ["Ga", 0.1668, 0.6662, 0.5305], ["Ga", 0.3338, 0.0003, 0.5302], ["Ga", 0.1658, 0.1657, 0.5302], ["Ga", 0.3324, 0.4997, 0.5305], ["Ga", 0.4996, 0.834, 0.53], ["Ga", 0.4993, 0.3321, 0.5305], ["Ga", 0.6653, 0.6673, 0.5301], ["Ga", 0.8338, 0.0012, 0.5311], ["Ga", 0.6667, 0.1666, 0.5313], ["Ga", 0.8329, 0.498, 0.5301], ["Ga", 0.0013, 0.8356, 0.5306], ["Ga", 0.0003, 0.3339, 0.5312], ["N", 0.0, 0.5, 0.5171], ["N", 0.1667, 0.8333, 0.5171], ["N", 0.0, 0.0, 0.5171], ["N", 0.1667, 0.3333, 0.5171], ["N", 0.3333, 0.6667, 0.5171], ["N", 0.3333, 0.1667, 0.5171], ["N", 0.5, 0.5, 0.5171], ["N", 0.6667, 0.8333, 0.5171], ["N", 0.5, 0.0, 0.5171], ["N", 0.6667, 0.3333, 0.5171], ["N", 0.8333, 0.6667, 0.5171], ["N", 0.8333, 0.1667, 0.5171], ["Ga", 0.0, 0.5, 0.4763], ["Ga", 0.1667, 0.8333, 0.4763], ["Ga", 0.0, 0.0, 0.4763], ["Ga", 0.1667, 0.3333, 0.4763], ["Ga", 0.3333, 0.6667, 0.4763], ["Ga", 0.3333, 0.1667, 0.4763], ["Ga", 0.5, 0.5, 0.4763], ["Ga", 0.6667, 0.8333, 0.4763], ["Ga", 0.5, 0.0, 0.4763], ["Ga", 0.6667, 0.3333, 0.4763], ["Ga", 0.8333, 0.6667, 0.4763], ["Ga", 0.8333, 0.1667, 0.4763], ["N", 0.1667, 0.6667, 0.463], ["N", 0.3333, 1.0, 0.463], ["N", 0.1667, 0.1667, 0.463], ["N", 0.3333, 0.5, 0.463], ["N", 0.5, 0.8333, 0.463], ["N", 0.5, 0.3333, 0.463], ["N", 0.6667, 0.6667, 0.463], ["N", 0.8333, 1.0, 0.463], ["N", 0.6667, 0.1667, 0.463], ["N", 0.8333, 0.5, 0.463], ["N", 0.0, 0.8333, 0.463], ["N", 1.0, 0.3333, 0.463], ["Ga", 0.1667, 0.6667, 0.4222], ["Ga", 0.3333, 1.0, 0.4222], ["Ga", 0.1667, 0.1667, 0.4222], ["Ga", 0.3333, 0.5, 0.4222], ["Ga", 0.5, 0.8333, 0.4222], ["Ga", 0.5, 0.3333, 0.4222], ["Ga", 0.6667, 0.6667, 0.4222], ["Ga", 0.8333, 1.0, 0.4222], ["Ga", 0.6667, 0.1667, 0.4222], ["Ga", 0.8333, 0.5, 0.4222], ["Ga", 0.0, 0.8333, 0.4222], ["Ga", 1.0, 0.3333, 0.4222], ["N", 0.0, 0.5, 0.4089], ["N", 0.1667, 0.8333, 0.4089], ["N", 0.0, 0.0, 0.4089], ["N", 0.1667, 0.3333, 0.4089], ["N", 0.3333, 0.6667, 0.4089], ["N", 0.3333, 0.1667, 0.4089], ["N", 0.5, 0.5, 0.4089], ["N", 0.6667, 0.8333, 0.4089], ["N", 0.5, 0.0, 0.4089], ["N", 0.6667, 0.3333, 0.4089], ["N", 0.8333, 0.6667, 0.4089], ["N", 0.8333, 0.1667, 0.4089], ["Ga", 0.0, 0.5, 0.3681], ["Ga", 0.1667, 0.8333, 0.3681], ["Ga", 0.0, 0.0, 0.3681], ["Ga", 0.1667, 0.3333, 0.3681], ["Ga", 0.3333, 0.6667, 0.3681], ["Ga", 0.3333, 0.1667, 0.3681], ["Ga", 0.5, 0.5, 0.3681], ["Ga", 0.6667, 0.8333, 0.3681], ["Ga", 0.5, 0.0, 0.3681], ["Ga", 0.6667, 0.3333, 0.3681], ["Ga", 0.8333, 0.6667, 0.3681], ["Ga", 0.8333, 0.1667, 0.3681], ["N", 0.1667, 0.6667, 0.3548], ["N", 0.3333, 1.0, 0.3548], ["N", 0.1667, 0.1667, 0.3548], ["N", 0.3333, 0.5, 0.3548], ["N", 0.5, 0.8333, 0.3548], ["N", 0.5, 0.3333, 0.3548], ["N", 0.6667, 0.6667, 0.3548], ["N", 0.8333, 1.0, 0.3548], ["N", 0.6667, 0.1667, 0.3548], ["N", 0.8333, 0.5, 0.3548], ["N", 0.0, 0.8333, 0.3548], ["N", 1.0, 0.3333, 0.3548], ["H", 0.3333, 1.0, 0.3335], ["H", 0.1667, 0.1667, 0.3335], ["H", 0.3333, 0.5, 0.3335], ["H", 0.5, 0.8333, 0.3335], ["H", 0.6667, 0.6667, 0.3335], ["H", 0.6667, 0.1667, 0.3335], ["H", 0.8333, 0.5, 0.3335], ["H", 0.0, 0.8333, 0.3335], ["H", 1.0, 0.3333, 0.3335], ["Ga", 0.0007, 0.4964, 0.0022], ["Ga", 0.1669, 0.8264, 0.0004], ["Ga", 0.0023, 0.003, 0.0012], ["Ga", 0.1698, 0.3355, 0.0013], ["Ga", 0.3344, 0.6641, 0.0022], ["Ga", 0.3302, 0.1661, 0.0006], ["Ga", 0.5059, 0.5093, 0.0001], ["Ga", 0.6785, 0.8368, 0.0001], ["Ga", 0.5047, 0.0055, 1.0], ["Ga", 0.6753, 0.3346, 0.0006], ["Ga", 0.8358, 0.6673, 0.9962], ["Ga", 0.8308, 0.1621, 0.9962], ["N", 0.1688, 0.6658, 0.0152], ["N", 0.332, 0.9987, 0.0123], ["N", 0.1695, 0.1684, 0.0145], ["N", 0.3359, 0.4998, 0.0148], ["N", 0.5052, 0.8356, 0.0113], ["N", 0.5016, 0.3331, 0.0114], ["N", 0.6749, 0.6697, 0.0141], ["N", 0.8375, 0.0034, 0.0138], ["N", 0.6696, 0.1671, 0.0142], ["N", 0.8357, 0.5034, 0.0141], ["N", 0.0027, 0.8337, 0.0117], ["N", 0.9989, 0.3271, 0.0129], ["Ga", 0.1665, 0.6664, 0.055], ["Ga", 0.333, 0.9998, 0.0538], ["Ga", 0.1669, 0.167, 0.0547], ["Ga", 0.3336, 0.4995, 0.0547], ["Ga", 0.5015, 0.8341, 0.0535], ["Ga", 0.5006, 0.3336, 0.0533], ["Ga", 0.6687, 0.6671, 0.054], ["Ga", 0.8337, 0.0014, 0.0539], ["Ga", 0.6681, 0.1672, 0.0541], ["Ga", 0.8333, 0.5013, 0.054], ["Ga", 0.9991, 0.8322, 0.0532], ["Ga", 0.9988, 0.3312, 0.0537], ["N", 0.0, 0.5, 0.0674], ["N", 0.1667, 0.8333, 0.0674], ["N", 0.0, 0.0, 0.0674], ["N", 0.1667, 0.3333, 0.0674], ["N", 0.3333, 0.6667, 0.0674], ["N", 0.3333, 0.1667, 0.0674], ["N", 0.5, 0.5, 0.0674], ["N", 0.6667, 0.8333, 0.0674], ["N", 0.5, 0.0, 0.0674], ["N", 0.6667, 0.3333, 0.0674], ["N", 0.8333, 0.6667, 0.0674], ["N", 0.8333, 0.1667, 0.0674], ["Ga", 0.0, 0.5, 0.1082], ["Ga", 0.1667, 0.8333, 0.1082], ["Ga", 0.0, 0.0, 0.1082], ["Ga", 0.1667, 0.3333, 0.1082], ["Ga", 0.3333, 0.6667, 0.1082], ["Ga", 0.3333, 0.1667, 0.1082], ["Ga", 0.5, 0.5, 0.1082], ["Ga", 0.6667, 0.8333, 0.1082], ["Ga", 0.5, 0.0, 0.1082], ["Ga", 0.6667, 0.3333, 0.1082], ["Ga", 0.8333, 0.6667, 0.1082], ["Ga", 0.8333, 0.1667, 0.1082], ["N", 0.1667, 0.6667, 0.1216], ["N", 0.3333, 1.0, 0.1216], ["N", 0.1667, 0.1667, 0.1216], ["N", 0.3333, 0.5, 0.1216], ["N", 0.5, 0.8333, 0.1216], ["N", 0.5, 0.3333, 0.1216], ["N", 0.6667, 0.6667, 0.1216], ["N", 0.8333, 1.0, 0.1216], ["N", 0.6667, 0.1667, 0.1216], ["N", 0.8333, 0.5, 0.1216], ["N", 0.0, 0.8333, 0.1216], ["N", 1.0, 0.3333, 0.1216], ["Ga", 0.1667, 0.6667, 0.1623], ["Ga", 0.3333, 1.0, 0.1623], ["Ga", 0.1667, 0.1667, 0.1623], ["Ga", 0.3333, 0.5, 0.1623], ["Ga", 0.5, 0.8333, 0.1623], ["Ga", 0.5, 0.3333, 0.1623], ["Ga", 0.6667, 0.6667, 0.1623], ["Ga", 0.8333, 1.0, 0.1623], ["Ga", 0.6667, 0.1667, 0.1623], ["Ga", 0.8333, 0.5, 0.1623], ["Ga", 0.0, 0.8333, 0.1623], ["Ga", 1.0, 0.3333, 0.1623], ["N", 0.0, 0.5, 0.1757], ["N", 0.1667, 0.8333, 0.1757], ["N", 0.0, 0.0, 0.1757], ["N", 0.1667, 0.3333, 0.1757], ["N", 0.3333, 0.6667, 0.1757], ["N", 0.3333, 0.1667, 0.1757], ["N", 0.5, 0.5, 0.1757], ["N", 0.6667, 0.8333, 0.1757], ["N", 0.5, 0.0, 0.1757], ["N", 0.6667, 0.3333, 0.1757], ["N", 0.8333, 0.6667, 0.1757], ["N", 0.8333, 0.1667, 0.1757], ["Ga", 0.0, 0.5, 0.2164], ["Ga", 0.1667, 0.8333, 0.2164], ["Ga", 0.0, 0.0, 0.2164], ["Ga", 0.1667, 0.3333, 0.2164], ["Ga", 0.3333, 0.6667, 0.2164], ["Ga", 0.3333, 0.1667, 0.2164], ["Ga", 0.5, 0.5, 0.2164], ["Ga", 0.6667, 0.8333, 0.2164], ["Ga", 0.5, 0.0, 0.2164], ["Ga", 0.6667, 0.3333, 0.2164], ["Ga", 0.8333, 0.6667, 0.2164], ["Ga", 0.8333, 0.1667, 0.2164], ["N", 0.1667, 0.6667, 0.2298], ["N", 0.3333, 1.0, 0.2298], ["N", 0.1667, 0.1667, 0.2298], ["N", 0.3333, 0.5, 0.2298], ["N", 0.5, 0.8333, 0.2298], ["N", 0.5, 0.3333, 0.2298], ["N", 0.6667, 0.6667, 0.2298], ["N", 0.8333, 1.0, 0.2298], ["N", 0.6667, 0.1667, 0.2298], ["N", 0.8333, 0.5, 0.2298], ["N", 0.0, 0.8333, 0.2298], ["N", 1.0, 0.3333, 0.2298], ["H", 0.3333, 1.0, 0.251], ["H", 0.1667, 0.1667, 0.251], ["H", 0.3333, 0.5, 0.251], ["H", 0.5, 0.8333, 0.251], ["H", 0.6667, 0.6667, 0.251], ["H", 0.6667, 0.1667, 0.251], ["H", 0.8333, 0.5, 0.251], ["H", 0.0, 0.8333, 0.251], ["H", 1.0, 0.3333, 0.251], ["Mg", 0.5216, 0.3556, 0.9487], ["O", 0.7894, 0.9214, 0.7307], ["N", 0.9777, 0.8308, 0.9042], ["O", 0.5176, 0.7549, 0.9348], ["O", 0.3718, 0.6736, 0.6217], ["Si", 0.8761, 0.6927, 0.9229], ["N", 0.7514, 0.3344, 0.7256], ["O", 0.2905, 0.1169, 0.6232], ["N", 0.6669, 0.5673, 0.8699], ["O", 0.782, 0.9339, 0.6768], ["Si", 0.8053, 0.0025, 0.8553], ["Mg", 0.6993, 0.3874, 0.8868], ["Mg", 0.6657, 0.0346, 0.6831], ["O", 0.7896, 0.3799, 0.7796], ["O", 0.3849, 0.9145, 0.8353], ["N", 0.9964, 0.0219, 0.6266], ["O", 0.3023, 0.7182, 0.7108], ["O", 0.1265, 0.2842, 0.8658], ["Si", 0.0277, 0.2236, 0.8931], ["N", 0.6296, 0.8874, 0.8467], ["Si", 0.6575, 0.2802, 0.8377], ["N", 0.4319, 0.7019, 0.8048], ["O", 0.5488, 0.3882, 0.9106], ["O", 0.8643, 0.1523, 0.8405], ["Si", 0.4906, 0.832, 0.6351], ["O", 0.6544, 0.3549, 0.6241], ["O", 0.0455, 0.4147, 0.822], ["Si", 0.6634, 0.1664, 0.9485], ["O", 0.1507, 0.1949, 0.6684], ["O", 0.4031, 0.3569, 0.7246], ["Mg", 0.317, 0.7904, 0.8023], ["Si", 0.4287, 0.6993, 0.6922], ["O", 0.8467, 0.6503, 0.8307], ["Si", 0.8286, 0.628, 0.6726], ["Si", 0.6159, 0.1613, 0.7334], ["N", 0.6997, 0.3358, 0.9602], ["Si", 0.1777, 0.5803, 0.6926], ["N", 0.6078, 0.6313, 0.8153], ["O", 0.8041, 0.3892, 0.8524], ["Si", 0.4266, 0.5402, 0.8057], ["N", 0.8828, 0.5237, 0.9136], ["Mg", 0.8657, 0.7546, 0.8674], ["O", 0.0211, 0.0446, 0.9634], ["N", 0.6237, 0.1627, 0.8127], ["O", 0.1741, 0.6224, 0.9183], ["Si", 0.3077, 0.3404, 0.753], ["Mg", 0.8536, 0.0061, 0.9375], ["Si", 0.9792, 0.251, 0.8171], ["Mg", 0.8122, 0.8453, 0.6445], ["N", 0.111, 0.711, 0.8028], ["O", 0.3424, 0.0449, 0.9054], ["O", 0.7321, 0.6057, 0.6431], ["Mg", 0.3347, 0.4994, 0.9421], ["O", 0.2875, 0.1979, 0.7688], ["Mg", 0.3428, 0.9183, 0.7024], ["O", 0.605, 0.3884, 0.8247], ["O", 0.1687, 0.3212, 0.7387], ["Si", 0.1167, 0.8427, 0.7873], ["N", 0.4899, 0.8305, 0.6693], ["O", 0.8693, 0.0732, 0.8889], ["Si", 0.673, 0.5499, 0.8348], ["N", 0.1832, 0.8305, 0.6226], ["Mg", 0.4055, 0.7154, 0.9021], ["N", 0.1137, 0.1682, 0.9149], ["Si", 0.2152, 0.2609, 0.8388], ["Si", 0.4964, 0.0877, 0.8917], ["N", 0.7806, 0.6974, 0.6968], ["Si", 0.3372, 0.0977, 0.7549], ["Si", 0.7432, 0.8236, 0.7044], ["O", 0.8813, 0.2013, 0.7887], ["O", 0.7344, 0.891, 0.7956], ["O", 0.4891, 0.4757, 0.6217], ["O", 0.5611, 0.7069, 0.7086], ["Mg", 0.2159, 0.5186, 0.8472], ["O", 0.5118, 0.192, 0.754], ["Si", 0.611, 0.6923, 0.9461], ["Mg", 0.9281, 0.1464, 0.6568], ["O", 0.6843, 0.1091, 0.7584], ["O", 0.0317, 0.4808, 0.708], ["N", 0.8406, 0.2419, 0.6782], ["Si", 0.3209, 0.9781, 0.6364], ["Si", 0.1594, 0.6409, 0.952], ["O", 0.5033, 0.0581, 0.9626], ["Mg", 0.3187, 0.992, 0.9438], ["O", 0.6235, 0.1665, 0.9157], ["N", 0.7838, 0.1249, 0.9582], ["Si", 0.7353, 0.2104, 0.7872], ["N", 0.3302, 0.4269, 0.8312], ["Mg", 0.1603, 0.0307, 0.8892], ["O", 0.0061, 0.8888, 0.7821], ["Mg", 0.3376, 0.4864, 0.6426], ["Si", 0.5885, 0.4413, 0.6428], ["Si", 0.6021, 0.7879, 0.8151], ["O", 0.0051, 0.3544, 0.9039], ["O", 0.2816, 0.9626, 0.7776], ["O", 0.2998, 0.1608, 0.9587], ["N", 0.8499, 0.6374, 0.9575], ["Si", 0.0741, 0.6904, 0.6416], ["O", 0.9862, 0.5442, 0.623], ["Si", 0.8658, 0.374, 0.6983], ["Mg", 0.9705, 0.5488, 0.8299], ["O", 0.6923, 0.5334, 0.7482], ["Mg", 0.2377, 0.3315, 0.701], ["O", 0.4195, 0.5336, 0.9035], ["O", 0.1967, 0.803, 0.9611], ["O", 0.3921, 0.4688, 0.7746], ["O", 0.7362, 0.8242, 0.9636], ["Mg", 0.5839, 0.5163, 0.7121], ["N", 0.5195, 0.384, 0.6735], ["O", 0.6435, 0.8488, 0.6223], ["O", 0.8534, 0.2073, 0.623], ["N", 0.5439, 0.195, 0.8649], ["O", 0.2018, 0.3068, 0.621], ["O", 0.2463, 0.1365, 0.8493], ["O", 0.1497, 0.6555, 0.6664], ["Mg", 0.854, 0.8125, 0.808], ["O", 0.1946, 0.3259, 0.9626], ["O", 0.3185, 0.0069, 0.6685], ["N", 0.5405, 0.072, 0.7058], ["Si", 0.8545, 0.4872, 0.9495], ["N", 0.5147, 0.5315, 0.9616], ["O", 0.2872, 0.0396, 0.724], ["O", 0.4858, 0.933, 0.8871], ["N", 0.4672, 0.9714, 0.6236], ["Mg", 0.8169, 0.3405, 0.6432], ["Mg", 0.8071, 0.0149, 0.7642], ["O", 0.6929, 0.6634, 0.9191], ["O", 0.3636, 0.6977, 0.8636], ["O", 0.0905, 0.1962, 0.8149], ["Mg", 0.3949, 0.096, 0.8334], ["Si", 0.027, 0.5135, 0.8982], ["O", 0.0736, 0.5688, 0.8677], ["Si", 0.1567, 0.1757, 0.9482], ["O", 0.9753, 0.74, 0.6574], ["O", 0.8816, 0.9142, 0.8474], ["Si", 0.1582, 0.1514, 0.6366], ["Si", 0.4653, 0.8597, 0.8552], ["O", 0.8387, 0.4846, 0.6769], ["N", 0.2962, 0.5297, 0.6823], ["Si", 0.5605, 0.5277, 0.8968], ["Mg", 0.4294, 0.1911, 0.6936], ["O", 0.283, 0.6191, 0.9651], ["Si", 0.7405, 0.4265, 0.7524], ["N", 0.0056, 0.5073, 0.9632]]}, "definitions": "The barrier for holes is the channel's valence edge less the insulator's, and that for electrons is the insulator's conduction edge less the channel's. By our own rule, the glass's valence edge passes over one filled level for every 20 anions, which in oxides usually puts it 0.2 to 0.7 eV under the highest, and with nitrogen can put it further. Its conduction edge passes over up to as many empty levels that are spread over fewer than ten atoms.", "run_times": ["r²SCAN and HSE06 on the channel's crystal (4 atoms): 11 s on 16 vCPUs (Intel Xeon).", "melt, quench and vibrations of the glass with PET-MAD, 6 runs (127 atoms): 1,802 to 2,136 s each on 4 vCPUs (AMD EPYC, Intel Xeon).", "r²SCAN relaxation of the glass in the DFT code, 6 runs (127 atoms): 93 to 500 s each on 16 vCPUs (AMD EPYC, Intel Xeon).", "levels of the glass in the DFT code, once with HSE06 and twice with dielectric-dependent PBE0, 6 runs (127 atoms): 211 to 695 s each on 16 vCPUs (AMD EPYC, Intel Xeon).", "melt and quench of the insulator on the channel with PET-MAD, 10 runs (312 atoms): 674 to 1,185 s each on 16 vCPUs (AMD EPYC, Intel Xeon).", "r²SCAN relaxation of the stack in the DFT code, 10 runs (402 atoms): 386 to 932 s each on 16 vCPUs (AMD EPYC, Intel Xeon)."]}